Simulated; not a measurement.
{"formula": "NaPdUS3", "space_group": "Cmcm", "property": "magnetic ground state among collinear orders", "method": {"name": "r²SCAN", "program": "dft", "known_error": "On compounds of Ce, Yb and the actinides in our tests, it told rightly whether a magnet has a net moment or is an antiferromagnet in 29 of 41, and gave moments to 30 of 43 that have no magnetic order. Its competing phases and elements may have used any of our builds. Put on one zero, their energies agreed within 0.13 meV per atom in nine of ten, but about one magnetic run in fifty ended in another state."}, "notes": ["The moments are spins alone, and a site's is that within a sphere whose radius is about 0.4 of its atom's shortest bond.", "The values with spin–orbit coupling rest on a further run, with no atom moved and the spins started along c. All the others leave it out. A small change in an actinide's spin doesn't show that the coupling matters little.", "A partly filled 5f shell has several states in r²SCAN, and a calculation can end in one that is up to 0.1 eV per atom above the lowest, with another gap and another ranking of the magnetic orders.", "The moments on uranium are the spins alone, without the orbital moment, which opposes the spin and is usually as large or larger. The real moments on uranium, and their order, may be quite different, or they may vanish.", "r²SCAN puts the filled 5f levels of uranium too high and the empty ones too low, so the real gap may be much wider than r²SCAN's.", "With spin–orbit coupling a gap in r²SCAN is usually too narrow, so it needn't be nearer the real one than the gap without."], "caution": "Some of these results are doubtful; see the notes after them.", "values": {"magnetic_order": "antiferromagnetic", "kind_of_order_is_decided_in_this_method": true, "net_moment_μB_per_formula_unit": 0.0, "site_moments_μB": {"U": [1.43, -1.43]}, "with_spin_orbit": {"sizes_of_spin_moments_μB": {"U": 1.26}}, "without_it_on_the_same_k_points": {"sizes_of_spin_moments_μB": {"U": 1.43}}, "list_of_orders": [{"order": "the ground state's order (spins opposed in all of the U–U pairs at 3.98 Å, all at 5.12 Å and half at 6.66 Å)", "energy_meV_per_magnetic_atom": -15.4}, {"order": "spins opposed in all of the U–U pairs at 3.98 Å, half at 5.12 Å and half at 6.66 Å", "energy_meV_per_magnetic_atom": -10.0}, {"order": "spins opposed in all of the U–U pairs at 3.98 Å, none at 5.12 Å and half at 6.66 Å", "energy_meV_per_magnetic_atom": -4.2}, {"order": "spins opposed in none of the U–U pairs at 3.98 Å, half at 5.12 Å and all at 6.66 Å", "energy_meV_per_magnetic_atom": -2.4}, {"order": "parallel spins", "energy_meV_per_magnetic_atom": 0}]}, "structure": {"cell": {"a": 3.98, "b": 12.708, "c": 10.253}, "sites": [["Na", "4c", 0, 0.259, 0.25], ["Pd", "4c", 0, 0.5483, 0.25], ["U", "4a", 0, 0, 0], ["S", "4c", 0, 0.9323, 0.25], ["S", "8f", 0, 0.3643, 0.5457]], "relaxed_in": "r²SCAN", "starting_structure": "a calculated one from the Open Quantum Materials Database"}, "ground_state": {"method": "r²SCAN", "program": "dft", "energy_above_hull_meV_per_atom": 56}, "notes_on_the_results": {"notes": ["By their coarse meshes of k-points, the list's energies can be several meV off.", "Spins are opposed in all of the U–U pairs at 3.98 Å and in all at 5.13 Å. The spins form alternating (112) layers, 3.1 Å apart. The pairs that S bridges at over 140° are U–S–U at 5.13 Å (143°), all opposed.", "This is the lowest state found from ten collinear starts. The list's distances and energies, per U, are from rougher runs with fewer k-points, on the structure relaxed from parallel spins. With the two compared states relaxed and with the full k-points, this state lies 16.2 meV per U below parallel spins. The list leaves out further states, from −2.1 up."]}}